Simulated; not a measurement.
{"formula": "TiNBr", "space_group": "Pmmn", "property": "point defect", "of": {"defect": "interstitial H"}, "method": {"name": "DD-RSH-CAM supercell at one k-point, with the atoms held where r²SCAN+rVV10 left them after a search in PBEsol, and corrected for its size", "program": "VASP 6.6.1, with our DFT code for the band gap and the permittivities, and pydefect 0.10.1 for the correction", "known_error": "Hydrogen's levels were 0.13 eV from measured ones on average in eight semiconductors."}, "notes": ["Charges from +1 to −1 were calculated, in a supercell of 48 atoms whose images lie 10.3 Å apart. There, at one mean-value k-point, away from Γ, VASP relaxed ten defect structures with PBEsol, and then, with r²SCAN+rVV10, the best at each charge that the defect held. A relaxation stops, often at its first step in the second functional, once it is predicted to gain under 4 meV more in the first or 8 meV in the second, and that gain is counted. One that runs out of steps may have up to 50 meV left. The size correction (after Kumagai and Oba) uses a static permittivity of 5 to 78 by axis.", "Only its likeliest places were calculated, so a lower one may have been missed. Only the nearest neighbours are listed, so longer bonds may be left out.", "A shallow level's depth isn't the hybrid's own, since the model takes its mass and permittivity from the study in r²SCAN."], "caution": "Some of these results are doubtful; see the notes after them.", "structure": {"origin_choice": 2, "cell": {"a": 3.354, "b": 3.913, "c": 8.333}, "sites": [["Ti", "2a", 0.25, 0.25, 0.0903], ["N", "2b", 0.25, 0.75, 0.041], ["Br", "2b", 0.25, 0.75, 0.6718]], "relaxed_in": "r²SCAN+rVV10", "starting_structure": "a measured one from the Crystallography Open Database"}, "values": {"host_band_gap_eV": 2.19, "stable_charges": [1, 0], "transition_levels": [{"charges": "+1/0", "above_valence_band_eV": 2.18, "below_conduction_band_eV": 0.01, "kind": "shallow donor"}]}, "ground_state": {"method": "r²SCAN+rVV10", "program": "our DFT code", "energy_above_hull_meV_per_atom": 0, "magnetic_order": "none"}, "notes_on_the_results": {"notes": ["VASP then ran DD-RSH-CAM on two of the defect's structures and on the perfect cell, with the atoms held. Those are the states that were stable in r²SCAN or might become so, and the hybrid hasn't tested any other charge. The valence-band top is the perfect cell's highest level, moved by r²SCAN's step from its k-point to the true top, and the gap of 2.2 eV is DD-RSH-CAM's by our DFT code. DD-RSH-CAM's share of exact exchange falls from 100% at short range to 13% at long range, which is the inverse of the crystal's electronic permittivity, and is half way between at 0.4 Å. Where a band edge is made of d levels whose shell isn't full, DD-RSH-CAM's gap can be far too wide: by 1 to 3 eV in the monoxides from MnO to NiO (Liu et al., 2020, J. Phys.: Condens. Matter 32, 015502). In our tests it is 0.7 eV too wide in TiO₂, whose shell is empty, and in LiCoO₂, whose cobalt has no moment, it is 6.5 eV where HSE06 gives 4.2.", "As the Fermi level rises through the gap, the defect's charge goes from +1 to 0. (+1/0) is shallow: no deeper state of its electron was found, and a hydrogen-like model with a calculated band mass of 0.4 free-electron masses binds it by roughly 0.01 eV. No negative state was found to be stable in the gap.", "Counting from the valence-band top, the study from r²SCAN+rVV10's energies, in HSE06's gap of 1.6 eV, has (+1/0) shallow, about 0.01 eV from the conduction-band bottom by a hydrogen-like model.", "At a charge of +1, it has 1 N at 1.04 Å.", "In DD-RSH-CAM some of the charge is in a band at a charge of 0, so that state is left out.", "These further numbers aren't settled. A state at a charge of 0 isn't counted, since some of the charge is in a band. If it is counted, then by DD-RSH-CAM's own states, at +1 and 0, (+1/0) lies 0.09 eV below the conduction-band bottom. The energy of so spread an electron depends on the cell. At its one k-point, the perfect crystal's lowest empty level lies 0.42 eV above the conduction-band bottom, and the electron gains up to 0.25 eV by exchange with itself.", "The remaining notes are on the crystal's structure and ground state.", "At its size, the gap in r²SCAN+rVV10 is typically 20 to 40% too narrow, by our tests, and can be under half the real one."]}, "run_times": {"this_property": ["Our DFT code, r²SCAN DFPT permittivity and Born charges with their ground state (6 atoms, 210 k-points, 1,666-point k-mesh for the density and further k-points of its own for the field's response): 2.7 min on 4 vCPUs (Intel Xeon 6975P-C).", "Our DFT code, RPA@r²SCAN dielectric matrix at one q-point with its ground state (6 atoms, 4 k-points, 982 empty bands, 150 eV screening cutoff): 10 s on 16 vCPUs (Intel Xeon).", "Our DFT code, DD-RSH-CAM single point (6 atoms, 128 k-points): 26 s on 16 vCPUs (Intel Xeon).", "Our DFT code, r²SCAN single point, 2 runs (6 atoms): 5 s (336 k-points) and 7 s (80 k-points) on 4 vCPUs.", "Our DFT code, r²SCAN single point with band energies, 2 runs (6 atoms, 210 k-points): 4 s (bands at 12 k-points) and 13 s (bands at 219 k-points) on 4 vCPUs.", "Our DFT code, HSE06 single point (6 atoms, 128 k-points): 12 s on 16 vCPUs (Intel Xeon).", "Our DFT code, r²SCAN single point with band energies (6 atoms, 216 k-points, bands at 4 k-points): 7 s on 4 vCPUs (Intel Xeon).", "Our DFT code, r²SCAN DFPT Γ-point phonons, permittivity and Born charges with their ground state (6 atoms, 210 k-points, 1,666-point k-mesh for the density and further k-points of its own for the field's response): 2.3 min on 16 vCPUs (Intel Xeon).", "pydefect, finite-size charge corrections, 11 runs: 2 to 3 s each on 4 vCPUs, summing to 27 s.", "Its runs, timed or not, include those on the perfect crystal, and the semilocal search for the defect's structures."]}}